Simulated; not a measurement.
{"formula": "Nb18P3O50", "space_group": "P1", "property": "relaxed structure and formation energy", "method": {"name": "r²SCAN", "program": "dft", "known_error": "On oxides and halides in our tests, it missed measured formation enthalpies by 0.07 eV per atom and volumes by 1% on average. Its competing phases and elements may have used any of our builds. Put on one zero, their energies agreed within 0.13 meV per atom in nine of ten, but about one magnetic run in fifty ended in another state."}, "notes": ["A learned potential took the relaxation's first steps, and DFT finished it. No distortion of lower symmetry was looked for, except any that an order of spins or orbitals brings, so the crystal may be unstable against one.", "The hull is built from a list of measured and predicted phases of these elements, in the same method. Most of those were relaxed by a learned potential and then loosely by DFT, which in a few left the potential's cell as it was.", "In our tests the cohesive energies of 22 transition metals missed by 0.4 eV per atom on average, and a compound carries its elements' errors in proportion.", "The states at the Fermi level are averaged over about 0.1 eV.", "A label such as Nb1 counts that element's sites, in the structure's order.", "The formation energy is relative to bcc Nb, black P (measured enthalpies usually start from red P or else from white P, which lies higher) and O₂ molecules.", "Without a U, r²SCAN can turn an insulating oxide or halide with moments into a metal.", "r²SCAN can give a metal moments that are too large, or that the real one lacks, and can choose the wrong order."], "values": {"formation_energy_eV_per_atom": -2.769, "energy_above_hull_meV_per_atom": 53, "cohesive_energy_eV_per_atom": 6.54, "band_gap_eV": 0.0, "states_at_fermi_level_per_eV_per_atom": 0.13, "unenhanced_sommerfeld_coefficient_mJ_per_K2_per_mol_of_atoms": 0.3, "density_g_per_cm3": 4.41, "volume_Å3_per_atom": 13.61, "magnetic_order": "ferromagnetic", "kind_of_order_is_decided_in_this_method": true, "net_moment_μB_per_formula_unit": 0.97, "dimensions_of_bonding": 3, "is_polar": true, "nearest_neighbours_Å": {"P–O": 1.52, "Nb–O": 1.78}, "neighbours": {"Nb1, Nb2, Nb3, Nb4, Nb5, Nb8 and Nb15": "6 O at 1.79 to 2.34 Å [NbO₆ octahedron, uneven bonds, angles 71 to 111°]", "Nb6, Nb10, Nb11, Nb12, Nb14 and Nb17": "6 O (5 at 1.79 to 2.11 and 1 at 2.32 to 2.45 Å) [NbO₆ octahedron, uneven bonds, angles 70 to 113°]", "Nb7, Nb9 and Nb18": "6 O at 1.83 to 2.26 Å [NbO₆ octahedron, uneven bonds, angles 73 to 107°]", "Nb13": "6 O at 1.83 to 2.31 Å [NbO₆ octahedron, uneven bonds, angles 74 to 106°]", "Nb16": "6 O at 1.78 to 2.36 Å [NbO₆ octahedron, uneven bonds, angles 71 to 111°]", "P1 and P3": "3 O at 1.52 to 1.53 Å and 1 P at 2.16 Å", "P2": "2 O at 1.52 Å (117° apart) and 2 P at 2.16 Å", "O1, O6, O20, O24, O26, O39, O46 and O47": "2 Nb (1 at 1.78 to 1.81 and 1 at 2.03 to 2.19 Å) (167 to 175° apart)", "O2, O5, O9, O14, O16, O17, O19, O21, O23, O27, O29, O30, O35, O41, O43, O45, O49 and O50": "2 Nb at 1.81 to 2.03 Å (168 to 178° apart)", "O3, O4, O7, O8, O11, O18, O28, O33 and O40": "3 Nb (2 at 1.94 to 2.02 and 1 at 2.25 to 2.36 Å, the nearest two 143 to 148° apart)", "O10, O12, O22, O25, O34, O36, O44 and O48": "1 P at 1.52 to 1.53 Å and 1 Nb at 2.00 to 2.21 Å (P–O–Nb 129 to 161°)", "O13": "3 Nb (1 at 1.88, 1 at 2.11 and 1 at 2.32 Å)", "O15 and O32": "3 Nb at 1.90 to 2.33 Å", "O31, O37 and O42": "3 Nb (2 at 1.91 to 2.08 and 1 at 2.37 to 2.45 Å, the nearest two 149 to 153° apart)", "O38": "3 Nb (1 at 1.94, 1 at 2.04 and 1 at 2.24 Å)"}, "shortest_distances_of_other_pairs_Å": {"Nb–Nb": 3.35}, "lowest_mixture_of_other_formulas": [{"formula": "Nb9O21(PO4)", "space_group": "I-4", "share_of_atoms": 0.924, "formation_energy_eV_per_atom": -2.857, "structure_is_from": "the Materials Project"}, {"formula": "NbO(PO4)", "space_group": "P2_1/c", "share_of_atoms": 0.062, "formation_energy_eV_per_atom": -2.694, "structure_is_from": "the Materials Project"}, {"formula": "NbP", "space_group": "I4_1md", "share_of_atoms": 0.014, "formation_energy_eV_per_atom": -1.107, "structure_is_from": "the Materials Project"}], "energy_above_that_mixture_meV_per_atom": 53}, "structure": {"cell": {"a": 7.599, "b": 11.49, "c": 11.487, "alpha": 87.92, "beta": 78.73, "gamma": 79.18}, "sites": [["Nb", "1a", 0, 0, 0], ["Nb", "1a", 0.0002, 0.5229, 0.4483], ["Nb", "1a", 0.0486, 0.208, 0.5708], ["Nb", "1a", 0.1171, 0.8825, 0.6811], ["Nb", "1a", 0.2866, 0.7664, 0.0866], ["Nb", "1a", 0.3338, 0.4504, 0.2061], ["Nb", "1a", 0.3776, 0.1381, 0.3303], ["Nb", "1a", 0.4042, 0.643, 0.7717], ["Nb", "1a", 0.4352, 0.3245, 0.8904], ["Nb", "1a", 0.4921, 0.0088, 0.016], ["Nb", "1a", 0.505, 0.5128, 0.4553], ["Nb", "1a", 0.5547, 0.1983, 0.5738], ["Nb", "1a", 0.605, 0.8854, 0.7025], ["Nb", "1a", 0.7897, 0.7584, 0.082], ["Nb", "1a", 0.8386, 0.4332, 0.2133], ["Nb", "1a", 0.8866, 0.114, 0.3291], ["Nb", "1a", 0.9084, 0.6398, 0.7678], ["Nb", "1a", 0.9364, 0.3218, 0.8941], ["P", "1a", 0.3319, 0.787, 0.3773], ["P", "1a", 0.5735, 0.866, 0.352], ["P", "1a", 0.8177, 0.8176, 0.4254], ["O", "1a", 0.0033, 0.2537, 0.7243], ["O", "1a", 0.0045, 0.3629, 0.503], ["O", "1a", 0.0198, 0.8179, 0.0873], ["O", "1a", 0.0648, 0.4732, 0.253], ["O", "1a", 0.0759, 0.9359, 0.8466], ["O", "1a", 0.0873, 0.0301, 0.6224], ["O", "1a", 0.122, 0.1229, 0.3823], ["O", "1a", 0.1544, 0.6834, 0.7382], ["O", "1a", 0.1951, 0.3274, 0.8803], ["O", "1a", 0.2114, 0.8159, 0.499], ["O", "1a", 0.2495, 0.959, 0.0367], ["O", "1a", 0.2507, 0.8309, 0.2692], ["O", "1a", 0.2563, 0.499, 0.4063], ["O", "1a", 0.3105, 0.6176, 0.1521], ["O", "1a", 0.3145, 0.189, 0.5244], ["O", "1a", 0.324, 0.7116, 0.9288], ["O", "1a", 0.3456, 0.2911, 0.2763], ["O", "1a", 0.3786, 0.831, 0.6961], ["O", "1a", 0.3793, 0.3935, 0.0553], ["O", "1a", 0.4276, 0.4906, 0.822], ["O", "1a", 0.429, 0.0652, 0.185], ["O", "1a", 0.4294, 0.6588, 0.3631], ["O", "1a", 0.4625, 0.1598, 0.9611], ["O", "1a", 0.4732, 0.5881, 0.5955], ["O", "1a", 0.4741, 0.9836, 0.4097], ["O", "1a", 0.5115, 0.2513, 0.7248], ["O", "1a", 0.52, 0.3586, 0.5099], ["O", "1a", 0.5294, 0.805, 0.06], ["O", "1a", 0.5461, 0.9419, 0.8555], ["O", "1a", 0.5746, 0.028, 0.6263], ["O", "1a", 0.5724, 0.4512, 0.2522], ["O", "1a", 0.6283, 0.1549, 0.3717], ["O", "1a", 0.6476, 0.6892, 0.7616], ["O", "1a", 0.6672, 0.8686, 0.2226], ["O", "1a", 0.696, 0.3238, 0.8892], ["O", "1a", 0.7252, 0.7955, 0.5515], ["O", "1a", 0.7537, 0.9656, 0.0169], ["O", "1a", 0.7617, 0.512, 0.3958], ["O", "1a", 0.7994, 0.6191, 0.1573], ["O", "1a", 0.8191, 0.1751, 0.5292], ["O", "1a", 0.8661, 0.7087, 0.9243], ["O", "1a", 0.8807, 0.8412, 0.71], ["O", "1a", 0.8857, 0.2804, 0.2737], ["O", "1a", 0.8845, 0.9357, 0.4031], ["O", "1a", 0.8883, 0.3926, 0.0544], ["O", "1a", 0.9237, 0.4885, 0.8197], ["O", "1a", 0.9311, 0.0558, 0.1823], ["O", "1a", 0.9488, 0.7052, 0.3773], ["O", "1a", 0.9575, 0.5893, 0.595], ["O", "1a", 0.9765, 0.1579, 0.9581]], "relaxed_in": "r²SCAN", "before_relaxation": {"source": "a calculated one from the Alexandria database", "space_group": "P1", "cell": {"a": 7.715, "b": 11.662, "c": 11.67, "alpha": 87.89, "beta": 78.68, "gamma": 79.17}, "sites": [["Nb", "1a", 0, 0, 0], ["Nb", "1a", 0.0003, 0.5213, 0.4464], ["Nb", "1a", 0.0497, 0.206, 0.5686], ["Nb", "1a", 0.1149, 0.882, 0.6825], ["Nb", "1a", 0.2877, 0.7646, 0.0869], ["Nb", "1a", 0.3328, 0.4475, 0.2042], ["Nb", "1a", 0.377, 0.1351, 0.3278], ["Nb", "1a", 0.4033, 0.6417, 0.7721], ["Nb", "1a", 0.4336, 0.3223, 0.8874], ["Nb", "1a", 0.4937, 0.0063, 0.0129], ["Nb", "1a", 0.5053, 0.512, 0.4544], ["Nb", "1a", 0.5547, 0.1978, 0.5712], ["Nb", "1a", 0.6041, 0.884, 0.6998], ["Nb", "1a", 0.7917, 0.7565, 0.0798], ["Nb", "1a", 0.8369, 0.4329, 0.2092], ["Nb", "1a", 0.885, 0.1156, 0.3263], ["Nb", "1a", 0.9083, 0.6385, 0.7652], ["Nb", "1a", 0.934, 0.3209, 0.8892], ["P", "1a", 0.3321, 0.786, 0.3775], ["P", "1a", 0.5742, 0.8631, 0.3502], ["P", "1a", 0.8177, 0.8172, 0.4231], ["O", "1a", 0.0034, 0.2542, 0.7223], ["O", "1a", 0.0061, 0.3615, 0.5021], ["O", "1a", 0.0217, 0.8144, 0.0854], ["O", "1a", 0.0649, 0.4705, 0.2507], ["O", "1a", 0.0748, 0.9343, 0.8454], ["O", "1a", 0.0834, 0.0299, 0.6233], ["O", "1a", 0.1216, 0.1223, 0.3802], ["O", "1a", 0.1544, 0.6817, 0.7383], ["O", "1a", 0.194, 0.3254, 0.8842], ["O", "1a", 0.2125, 0.8169, 0.4972], ["O", "1a", 0.2498, 0.9576, 0.0355], ["O", "1a", 0.2537, 0.8272, 0.2687], ["O", "1a", 0.2562, 0.4979, 0.4033], ["O", "1a", 0.3123, 0.6154, 0.1508], ["O", "1a", 0.3147, 0.1855, 0.523], ["O", "1a", 0.327, 0.7083, 0.9279], ["O", "1a", 0.349, 0.2891, 0.2746], ["O", "1a", 0.3785, 0.8289, 0.6957], ["O", "1a", 0.3788, 0.3909, 0.0535], ["O", "1a", 0.4275, 0.4877, 0.8208], ["O", "1a", 0.4292, 0.0638, 0.1823], ["O", "1a", 0.4286, 0.6582, 0.3652], ["O", "1a", 0.4643, 0.1579, 0.958], ["O", "1a", 0.4721, 0.5849, 0.5955], ["O", "1a", 0.476, 0.9813, 0.405], ["O", "1a", 0.5097, 0.2511, 0.7239], ["O", "1a", 0.5164, 0.3567, 0.5092], ["O", "1a", 0.5289, 0.8041, 0.058], ["O", "1a", 0.5476, 0.9401, 0.8538], ["O", "1a", 0.5722, 0.0276, 0.6261], ["O", "1a", 0.5717, 0.4511, 0.2491], ["O", "1a", 0.6269, 0.1532, 0.372], ["O", "1a", 0.6477, 0.6866, 0.7585], ["O", "1a", 0.6656, 0.8635, 0.2215], ["O", "1a", 0.6932, 0.3219, 0.8915], ["O", "1a", 0.7255, 0.7972, 0.549], ["O", "1a", 0.7535, 0.9639, 0.0166], ["O", "1a", 0.7608, 0.5092, 0.3955], ["O", "1a", 0.8023, 0.6161, 0.1539], ["O", "1a", 0.8179, 0.1745, 0.5278], ["O", "1a", 0.8633, 0.7055, 0.9231], ["O", "1a", 0.8802, 0.8386, 0.7088], ["O", "1a", 0.8835, 0.2786, 0.2715], ["O", "1a", 0.8848, 0.9334, 0.3988], ["O", "1a", 0.8875, 0.3892, 0.053], ["O", "1a", 0.9244, 0.4867, 0.8182], ["O", "1a", 0.9299, 0.0558, 0.1794], ["O", "1a", 0.9453, 0.704, 0.377], ["O", "1a", 0.9586, 0.5861, 0.5939], ["O", "1a", 0.9771, 0.1555, 0.9539]]}}, "notes_on_the_results": {"notes": ["Through its 6 O, each Nb shares edges with 0 to 2 Nb, and corners with 4 to 6 Nb (Nb–O–Nb 143 to 178°) and 0 to 1 P. Through their 3 O, P1 and P3 each share corners with 3 Nb. Through its 2 O, P2 shares corners with 2 Nb.", "No other structure of this formula was found to lie lower.", "Any gap is under 0.05 eV. Its Fermi level lies about 0.1 eV above a gap of about 1.7 eV, with 1 electron between them for every 71 atoms. A functional without exact exchange, or a high symmetry, can spread out a carrier that the real crystal traps."]}, "run_times": {"relaxation_and_ground_state": ["The learned potential PET-MAD, first guess at the structure, which DFT may not use (71 atoms): 51 s on 4 vCPUs (Intel Xeon).", "r²SCAN single point, 16 runs: from 38 s (71 atoms, 24 k-points, light settings) to 6.4 min (71 atoms, 112 k-points, spin-polarised) on 16 vCPUs, summing to 36 min.", "r²SCAN relaxation, 2 runs (71 atoms, 45 k-points): 7.9 min (10 steps) and 11 min (spin-polarised, 8 steps) on 16 vCPUs (Intel Xeon).", "r²SCAN single point with band energies, 2 runs (71 atoms, 112 k-points, spin-polarised): 10 min (bands at 53 k-points) and 15 min (bands at 171 k-points) on 16 vCPUs (Intel Xeon).", "Together these used 22 vCPU-hours."]}}